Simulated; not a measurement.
{"formula": "Cu2TiTe3", "space_group": "C2/m", "property": "point defect", "of": {"defect": "N on Te's site", "site": ["Te", "4i", 0.0859, 0, 0.8317]}, "method": {"name": "r²SCAN supercell at one k-point, searched from several starting structures in PBEsol, corrected for its size, and set against HSE06's band edges", "program": "VASP 6.6.1, with our DFT code for the band edges and the permittivity, and pydefect 0.10.1 for the correction", "known_error": "Twenty-four acceptors' levels were 0.26 eV from measured ones on average, and mostly too deep; formation energies were 0.5 eV off for Schottky and Frenkel pairs, nearly all in halides, and a like calculation of neutral oxygen vacancies was 0.8 eV off; those tests had no host whose gap r²SCAN closes."}, "notes": ["N₂ is taken as no richer than at 1000 K and 1 bar, and all else is at 0 K.", "The remaining notes are on the crystal's structure and ground state.", "r²SCAN puts Cu's and Ag's filled d levels too high, so such a compound's gap is typically 0.6 to 1.1 eV too narrow, and can close."], "caution": "Some of these results are doubtful; see the notes after them.", "structure": {"cell": {"a": 19.987, "b": 4.003, "c": 7.179, "beta": 97.69}, "sites": [["Cu", "4i", 0.0456, 0, 0.1521], ["Cu", "4i", 0.2852, 0, 0.575], ["Ti", "4i", 0.3537, 0, 0.9393], ["Te", "4i", 0.0859, 0, 0.8317], ["Te", "4i", 0.2481, 0, 0.2117], ["Te", "4i", 0.4158, 0, 0.6369]], "relaxed_in": "r²SCAN", "starting_structure": "a measured one from the Crystallography Open Database"}, "values": {"host_band_gap_eV": 0.4, "stable_charges": [0, -1], "transition_levels": [{"charges": "0/-1", "above_valence_band_eV": 0.01, "below_conduction_band_eV": 0.38, "kind": "shallow acceptor"}], "formation_energy_with_fermi_level_at_valence_band_top_eV": {"0": 2.04, "-1": 2.06}, "formation_energy_with_fermi_level_in_mid_gap_eV": 1.86, "growth_for_these_energies": {"favours_the_defect": "most", "chemical_potentials_from_elements_at_0_K_eV": {"N": -1.37, "Te": 0.0}, "in_equilibrium_with": ["solid TiN from the Materials Project", "solid Cu₃TiTe₄ from OQMD"]}}, "ground_state": {"method": "r²SCAN", "program": "our DFT code", "energy_above_hull_meV_per_atom": 0, "magnetic_order": "none"}, "notes_on_the_results": {"notes": ["Charges from +1 to −1 were calculated, in a supercell of 48 atoms whose images lie 10.8 Å apart. There, at one mean-value k-point, away from Γ, VASP relaxed ten defect structures with PBEsol, and then, with r²SCAN, the best at each charge that the defect held. A relaxation stops, often at its first step in the second functional, once it is predicted to gain under 4 meV more in the first or 8 meV in the second, and that gain is counted. One that runs out of steps may have up to 50 meV left. The size correction (after Kumagai and Oba) uses a static permittivity of 14 to 35 by axis, from our DFT code's perturbation theory with r²SCAN. That functional gives this crystal next to no gap, so the permittivity is a rough one, from a coarse k-mesh that avoids the points of high symmetry. Of three sites it is on the one that is lowest at a charge of −1, by 0.63 and 1.31 eV in PBEsol. Its other charges were started only there, and on another site its levels may differ.", "Aligned by the mean electrostatic potential, HSE06's valence-band top lies 0.25 eV below r²SCAN's, and its conduction-band bottom 0.11 eV above r²SCAN's, whose gap is 0.04 eV with the supercell's settings. Since its bands meet or nearly do, r²SCAN's edges needn't be the same states as HSE06's, so whatever rests on them is rough. Spin–orbit coupling is left out, and may narrow that gap by up to a few tenths of an eV. Unless it is said below, a deep level stays put while those edges move, so its depth changes by that edge's shift.", "The level (0/−1) is shallow: no deeper state of its hole was found by a search that began in PBEsol, and a hydrogen-like model with a calculated band mass of 0.43 free-electron masses binds it by roughly 0.013 eV.", "At a charge of −1, it has 2 Ti at 1.86 Å and 1 Cu at 1.98 Å, where Te had 2 Cu at 2.54 to 2.65 Å and 2 Ti at 2.76 Å (of which 1 Cu is now 3.14 Å away), and lies 1.0 Å off the site.", "With so narrow a gap in r²SCAN the bands are far from parabolic, so the band mass is rough, and so is a shallow level's depth. Only the nearest neighbours are listed, so longer bonds may be left out.", "The remaining notes are on the crystal's structure and ground state.", "Spin–orbit coupling takes the ground state's density of states at the Fermi level from 0.03 to 0.06 per eV per atom."]}, "run_times": {"this_property": ["Our DFT code, r²SCAN single point (12 atoms, 36 k-points): 7 s on 4 vCPUs (Intel Xeon 6975P-C).", "Our DFT code, HSE06 single point with band energies, 4 runs (12 atoms, 64 k-points): from 3.5 min (bands at 11 k-points) to 7.4 min (bands at 9 k-points) on 16 vCPUs, summing to 22 min.", "Our DFT code, HSE06 single point (12 atoms, 64 k-points): 2.6 min on 16 vCPUs (AMD EPYC).", "Our DFT code, r²SCAN single point with band energies (12 atoms, 80 k-points, bands at 4 k-points): 19 s on 4 vCPUs (AMD EPYC).", "Our DFT code, r²SCAN DFPT permittivity and Born charges with their ground state (12 atoms, 36 k-points): 3.2 min on 16 vCPUs (AMD EPYC).", "Our DFT code, r²SCAN DFPT Γ-point phonons with their ground state (12 atoms, 36 k-points): 15 min on 16 vCPUs (AMD EPYC).", "pydefect, finite-size charge corrections, 9 runs: 3 to 4 s each on 4 vCPUs (AMD EPYC), summing to 28 s.", "Its runs, timed or not, include those on the perfect crystal, and any on an element, but not those behind its hull of competing phases."]}}